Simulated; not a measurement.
{"material": "amorphous SiO₂/largely crystalline HfO₂ with an oxide layer of 75% In and 25% Mg", "family": "dipole layers between amorphous silica and largely crystalline hafnia", "design": {"dopant": "Mg", "codopant": "In", "share": 75}, "added_cations_1e14_per_cm2": {"In": 5.44, "Mg": 1.81}, "method": "Learned potentials made this structure. NEP89 quenched the two films, and PET-MAD relaxed them, and then, with every mass set to 25 u, melted the middle of the stack at 5000 K, held it at 3200 K for 4.5 ps, cooled it to 1400 K in 9 ps and then to 100 K, and relaxed it. r²SCAN at 500 eV (PAW, Γ point, dipole correction) then relaxed it for up to 12 steps, towards 0.12 eV/Å. Atoms tagged 0 stayed where the potentials put them, and those tagged 2 moved as one body. The undoped stacks' and crystalline oxides' values were calculated beforehand in the DFT code, with the same PAW files. A threshold shift is the vacuum step of a blank, which is the same stack with a layer of HfO₂, less this stack's.", "check_against_measurements": "This method missed its check: for six elements, differences between mean shifts were 0.32 V off, where 0.25 was allowed and predicting no change gives 0.44. That supports a large change's direction, and not its size. The other quantities are unchecked. No measured shift was compared for In.", "limits": "There is no silicon channel, gate metal or fixed charge, and the layer was put at the interface by hand. The potentials have no explicit long-range electrostatics. PET-MAD's energies favour large dipoles more than r²SCAN's do, so it probably exaggerates differences between layers. The slab's free faces can set its gap. The melt's height is fixed by an assumed volume for each oxide, which the added thickness mostly repeats.", "note": "This is one small glass. Its step scatters from glass to glass by 0.6 to 1.2 V, depending on the layer, so only the mean of many is a prediction. A state's shares are as the DFT code divides it among the atoms, and another division would give other shares.", "zero_of_the_shifts": "The blank only adds HfO₂ to HfO₂, which should shift nothing, yet its vacuum step lies 0.26 ± 0.05 V from that of the stack with no layer, for an unknown cause. So the zero of these shifts is unsure by about that much, and those from the blank were mostly more negative than the measured ones.", "threshold_shift_of_all_cells_V": {"mean": -0.276, "standard_error": 0.065, "cells": 128, "mean_from_the_stack_with_no_layer": -0.012}, "r2SCAN": {"vacuum_step_hafnia_less_silica_eV": -1.055, "slab_gap_eV": 2.922, "highest_filled_state_shares": {"Si": 0.01, "O": 0.95, "Hf": 0.02, "In": 0.01, "Mg": 0.01}, "lowest_empty_state_shares": {"Si": 0.05, "O": 0.56, "Hf": 0.04, "In": 0.33, "Mg": 0.02}, "threshold_shift_V": -0.877, "largest_force_left_eV_per_angstrom": 0.094, "dopants": {"In": {"effective_coordination_number": 4.58, "oxygen_bond_angstrom": 2.137, "share_of_its_oxygens_on_Si": 0.5, "share_of_its_oxygens_on_Hf": 0.5}, "Mg": {"effective_coordination_number": 4.39, "oxygen_bond_angstrom": 2.1, "share_of_its_oxygens_on_Si": 0.44, "share_of_its_oxygens_on_Hf": 0.56}}, "Si_O_Si_bridges": 42, "oxygens_on_one_Si": 12, "O_O_bonds": 0}, "structure_from_the_learned_potentials": {"cell_angstrom": [10.5, 10.5, 29.0], "elements": "Si O O O O Si Si O O O Si O Si O O Si Si O Si Si O O O O O O O Si O O Si O O O O O O O Si O Si Si O O Si O Si O O O O Si O O O O Si O O O Si O O Si O O Si O O Si Si Si O Hf Hf O O O O O O O O Hf O Hf O O O O O Hf O Hf O Hf O O O O O Hf Hf O O Hf Hf O O O O O Hf Hf O O O O Hf Hf O O O O Hf Hf O O O O Hf Hf O O Hf Hf O Hf Hf O O O Hf O In In O O Mg O In O Mg In O O O O O O In In O", "tags": "0000010110110111001010101011001011000011011001010110110111100001101001002212221211111122212121211221211122121112221111221221121112222221122122111111111111111111111", "positions_angstrom": [[2.89, 8.423, 5.898], [7.888, 6.806, 6.246], [8.286, 2.009, 7.225], [9.665, 8.575, 5.75], [4.387, 8.602, 5.323], [8.707, 1.882, 12.332], [6.776, 9.222, 8.78], [4.126, 3.53, 9.708], [9.942, 10.064, 15.696], [8.072, 8.752, 7.916], [8.863, 8.987, 15.2], [9.372, 5.698, 13.417], [1.938, 3.24, 6.965], [7.158, 0.094, 9.556], [9.283, 8.714, 13.636], [9.206, 6.119, 9.985], [1.843, 8.073, 8.439], [3.144, 2.26, 6.486], [5.898, 9.149, 14.424], [1.388, 6.0, 6.44], [5.94, 2.133, 10.662], [4.971, 0.527, 5.733], [1.056, 8.004, 12.412], [1.742, 9.541, 5.541], [7.858, 6.351, 10.856], [8.966, 5.626, 8.435], [10.034, 7.543, 10.232], [9.691, 4.498, 12.342], [0.643, 9.047, 7.898], [0.4, 2.81, 6.661], [0.416, 1.041, 10.223], [2.182, 4.626, 6.202], [4.28, 7.511, 11.677], [8.405, 3.484, 12.257], [7.006, 9.18, 5.488], [5.868, 2.868, 6.177], [1.496, 6.551, 7.972], [10.315, 5.756, 6.143], [0.748, 8.427, 10.9], [6.237, 8.259, 10.0], [8.16, 8.385, 6.322], [6.435, 0.641, 10.901], [7.53, 0.799, 12.063], [10.125, 0.452, 6.27], [8.85, 5.644, 6.811], [1.912, 1.721, 10.36], [0.329, 9.528, 6.36], [2.083, 8.16, 10.003], [4.987, 1.571, 8.237], [9.902, 1.691, 11.286], [2.452, 5.406, 13.676], [9.874, 1.693, 7.242], [0.427, 9.994, 10.68], [5.213, 10.159, 11.343], [2.157, 7.042, 5.463], [6.405, 8.449, 12.872], [5.444, 8.53, 11.417], [2.408, 4.1, 11.332], [8.89, 1.613, 13.914], [5.635, 9.435, 7.653], [4.702, 1.822, 6.644], [6.578, 3.609, 8.539], [3.113, 8.473, 7.515], [2.104, 4.003, 12.917], [3.006, 9.209, 14.016], [1.97, 3.516, 8.55], [2.573, 3.195, 10.003], [10.328, 1.296, 8.727], [8.047, 4.34, 6.347], [5.43, 2.747, 9.273], [7.188, 3.207, 7.069], [5.518, 9.542, 6.04], [3.525, 2.173, 21.849], [0.024, 0.703, 23.242], [0.063, 2.019, 15.18], [7.02, 2.173, 21.854], [5.269, 4.66, 23.619], [5.275, 7.102, 23.67], [5.311, 8.635, 20.068], [5.276, 9.91, 23.616], [0.155, 8.564, 18.015], [3.517, 3.079, 18.146], [8.772, 8.983, 19.873], [3.544, 9.504, 19.482], [7.308, 1.204, 18.876], [10.49, 5.008, 19.499], [0.021, 4.701, 21.662], [0.019, 7.424, 21.857], [0.03, 9.952, 21.658], [10.199, 1.108, 18.833], [1.777, 9.907, 23.613], [1.678, 7.139, 17.483], [3.522, 4.702, 21.664], [3.463, 4.774, 19.374], [0.022, 2.176, 21.856], [6.925, 5.05, 19.448], [1.789, 8.625, 20.104], [3.523, 7.422, 21.86], [8.77, 4.66, 23.618], [7.06, 8.813, 17.875], [7.027, 7.42, 21.851], [1.572, 2.185, 18.456], [8.761, 7.485, 18.094], [1.747, 3.502, 20.039], [1.777, 1.849, 23.666], [3.525, 0.703, 23.241], [5.455, 2.255, 18.266], [8.768, 7.105, 23.677], [7.032, 3.63, 18.05], [0.039, 3.546, 18.12], [7.15, 6.257, 17.762], [3.529, 9.947, 21.659], [7.023, 5.954, 23.246], [8.771, 3.29, 22.144], [5.293, 3.565, 19.998], [8.824, 2.03, 16.348], [1.792, 6.005, 19.366], [1.704, 2.011, 16.474], [7.022, 0.705, 23.245], [8.772, 8.54, 22.142], [4.938, 0.412, 18.961], [1.77, 4.657, 23.618], [8.776, 9.913, 23.61], [5.042, 5.974, 19.104], [8.761, 2.483, 18.305], [1.772, 8.538, 22.142], [8.775, 6.17, 19.69], [3.465, 8.248, 17.868], [1.233, 0.814, 14.055], [5.27, 1.854, 23.672], [5.272, 3.293, 22.144], [5.276, 8.538, 22.143], [1.766, 7.099, 23.672], [7.023, 9.95, 21.661], [0.018, 5.953, 23.248], [6.835, 9.891, 19.504], [2.096, 0.396, 19.124], [1.773, 3.291, 22.142], [3.52, 5.952, 23.249], [5.623, 2.002, 16.335], [8.77, 1.853, 23.671], [7.024, 4.698, 21.663], [0.223, 9.82, 19.531], [8.822, 7.553, 15.939], [2.951, 7.333, 13.221], [7.141, 1.319, 15.224], [7.36, 9.665, 15.115], [10.324, 6.083, 17.598], [10.178, 5.949, 15.416], [0.378, 4.027, 15.384], [0.959, 9.255, 14.352], [2.893, 2.945, 13.898], [3.272, 0.716, 14.041], [2.454, 4.007, 15.789], [1.219, 7.361, 15.528], [2.954, 5.484, 17.111], [5.291, 0.14, 14.242], [5.342, 7.952, 15.322], [0.482, 3.649, 12.883], [10.056, 4.997, 10.826], [8.304, 7.302, 12.574], [5.419, 7.406, 17.403], [8.769, 3.628, 20.032]]}, "structure_after_r2SCAN": {"cell_angstrom": [10.5, 10.5, 29.0], "elements": "Si O O O O Si Si O O O Si O Si O O Si Si O Si Si O O O O O O O Si O O Si O O O O O O O Si O Si Si O O Si O Si O O O O Si O O O O Si O O O Si O O Si O O Si O O Si Si Si O Hf Hf O O O O O O O O Hf O Hf O O O O O Hf O Hf O Hf O O O O O Hf Hf O O Hf Hf O O O O O Hf Hf O O O O Hf Hf O O O O Hf Hf O O O O Hf Hf O O Hf Hf O Hf Hf O O O Hf O In In O O Mg O In O Mg In O O O O O O In In O", "tags": "0000010110110111001010101011001011000011011001010110110111100001101001002212221211111122212121211221211122121112221111221221121112222221122122111111111111111111111", "positions_angstrom": [[2.89, 8.423, 5.898], [7.888, 6.806, 6.246], [8.286, 2.009, 7.225], [9.665, 8.575, 5.75], [4.387, 8.602, 5.323], [8.692, 1.907, 12.254], [6.776, 9.222, 8.78], [4.126, 3.564, 9.672], [9.966, 10.112, 15.584], [8.072, 8.752, 7.916], [8.881, 9.043, 15.084], [9.392, 5.699, 13.369], [1.938, 3.24, 6.965], [7.147, 0.1, 9.546], [9.277, 8.797, 13.508], [9.234, 6.137, 9.969], [1.843, 8.073, 8.439], [3.144, 2.26, 6.486], [5.919, 9.195, 14.335], [1.388, 6.0, 6.44], [5.889, 2.13, 10.66], [4.971, 0.527, 5.733], [1.097, 7.983, 12.396], [1.742, 9.541, 5.541], [7.885, 6.353, 10.833], [8.966, 5.626, 8.435], [10.058, 7.561, 10.213], [9.718, 4.505, 12.292], [0.643, 9.047, 7.898], [0.4, 2.81, 6.661], [0.438, 1.034, 10.211], [2.182, 4.626, 6.202], [4.267, 7.527, 11.73], [8.418, 3.512, 12.173], [7.006, 9.18, 5.488], [5.868, 2.868, 6.177], [1.496, 6.551, 7.972], [10.315, 5.756, 6.143], [0.783, 8.424, 10.893], [6.235, 8.246, 9.986], [8.16, 8.385, 6.322], [6.402, 0.641, 10.882], [7.504, 0.828, 12.03], [10.125, 0.452, 6.27], [8.85, 5.644, 6.811], [1.928, 1.727, 10.352], [0.329, 9.528, 6.36], [2.112, 8.158, 9.993], [4.987, 1.571, 8.237], [9.895, 1.688, 11.236], [2.506, 5.376, 13.658], [9.874, 1.693, 7.242], [0.473, 9.994, 10.681], [5.185, 10.149, 11.298], [2.157, 7.042, 5.463], [6.435, 8.481, 12.814], [5.432, 8.522, 11.398], [2.419, 4.121, 11.302], [8.899, 1.645, 13.827], [5.635, 9.435, 7.653], [4.702, 1.822, 6.644], [6.578, 3.609, 8.539], [3.113, 8.473, 7.515], [2.131, 3.995, 12.885], [3.014, 9.281, 13.974], [1.97, 3.516, 8.55], [2.582, 3.203, 9.993], [10.328, 1.296, 8.727], [8.047, 4.34, 6.347], [5.42, 2.757, 9.266], [7.188, 3.207, 7.069], [5.518, 9.542, 6.04], [3.553, 2.213, 21.683], [0.052, 0.743, 23.076], [0.089, 2.033, 15.065], [7.048, 2.212, 21.687], [5.297, 4.7, 23.453], [5.303, 7.141, 23.504], [5.332, 8.671, 19.901], [5.304, 9.95, 23.449], [0.193, 8.589, 17.855], [3.522, 3.114, 17.955], [8.793, 9.01, 19.702], [3.565, 9.546, 19.328], [7.307, 1.251, 18.747], [10.515, 5.033, 19.339], [0.049, 4.74, 21.496], [0.047, 7.464, 21.69], [0.058, 9.992, 21.492], [10.215, 1.127, 18.686], [1.805, 9.947, 23.447], [1.719, 7.173, 17.356], [3.55, 4.741, 21.497], [3.486, 4.808, 19.205], [0.05, 2.215, 21.69], [6.966, 5.069, 19.284], [1.819, 8.641, 19.933], [3.55, 7.462, 21.693], [8.798, 4.7, 23.451], [7.085, 8.844, 17.719], [7.055, 7.46, 21.684], [1.571, 2.194, 18.328], [8.792, 7.521, 17.951], [1.79, 3.53, 19.875], [1.804, 1.888, 23.499], [3.553, 0.742, 23.074], [5.476, 2.287, 18.108], [8.796, 7.144, 23.51], [7.061, 3.662, 17.88], [0.058, 3.562, 17.972], [7.188, 6.285, 17.609], [3.556, 9.986, 21.492], [7.051, 5.994, 23.08], [8.799, 3.33, 21.978], [5.308, 3.592, 19.82], [8.826, 2.05, 16.221], [1.818, 6.035, 19.219], [1.724, 1.955, 16.356], [7.049, 0.745, 23.078], [8.8, 8.58, 21.975], [4.958, 0.434, 18.766], [1.798, 4.696, 23.452], [8.804, 9.953, 23.443], [5.075, 6.0, 18.942], [8.776, 2.499, 18.167], [1.8, 8.578, 21.975], [8.81, 6.207, 19.536], [3.487, 8.29, 17.715], [1.22, 0.855, 13.896], [5.298, 1.893, 23.506], [5.3, 3.332, 21.978], [5.303, 8.578, 21.976], [1.794, 7.139, 23.505], [7.051, 9.99, 21.495], [0.046, 5.992, 23.081], [6.852, 9.924, 19.342], [2.103, 0.426, 19.018], [1.801, 3.33, 21.976], [3.548, 5.992, 23.083], [5.604, 2.08, 16.171], [8.798, 1.893, 23.505], [7.052, 4.738, 21.496], [0.249, 9.84, 19.375], [8.866, 7.599, 15.798], [2.983, 7.34, 13.341], [7.133, 1.376, 15.088], [7.371, 9.706, 15.041], [10.36, 6.105, 17.448], [10.247, 5.949, 15.318], [0.454, 4.032, 15.313], [0.958, 9.302, 14.221], [2.95, 2.915, 13.811], [3.282, 0.772, 13.974], [2.532, 3.959, 15.738], [1.292, 7.381, 15.378], [2.995, 5.521, 16.99], [5.307, 0.179, 14.139], [5.332, 7.982, 15.202], [0.502, 3.646, 12.832], [10.103, 5.018, 10.79], [8.321, 7.313, 12.542], [5.444, 7.435, 17.274], [8.785, 3.672, 19.869]]}, "run_times": ["melt and quench of 2 cells with the learned potential PET-MAD, 64 runs (163 atoms): 2,043 to 5,865 s each on 4 vCPUs (AMD EPYC, Intel Xeon).", "r²SCAN relaxation, 128 runs (163 atoms): 87 to 713 s each on 16 vCPUs (AMD EPYC, Intel Xeon).", "HSE06 single point, 4 runs (163 atoms): 634 to 851 s each on 16 vCPUs (AMD EPYC, Intel Xeon)."]}